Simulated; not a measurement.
{"formula": "Ta2VC2", "space_group": "R-3m", "property": "plasma frequency and Fermi velocity", "method": {"name": "r²SCAN", "program": "The DFT code and BoltzTraP2 26.3.1", "known_error": "In our tests on 28 metals, its plasma frequencies missed the measured ones by 13% in the median and were mostly too high, most of all in the magnets Fe and FeSn, at 1.7 and 2.6 times the measured."}, "notes": ["BoltzTraP2 interpolated the bands from 362 irreducible k-points. The sums over the Fermi surface are at 300 K, without spin–orbit coupling. The plasma frequency is Drude's, unscreened. All electrons are taken to have one mean free path λ, which isn't calculated. Correlations that make electrons heavier are left out."], "structure": {"cell": {"a": 3.084, "c": 21.634}, "sites": [["Ta", "6c", 0, 0, 0.2234], ["V", "3a", 0, 0, 0], ["C", "6c", 0, 0, 0.3885]], "relaxed_in": "r²SCAN", "starting_structure": "a calculated one from the Materials Project"}, "values": {"plasma_frequency_eV": 5.05, "rms_fermi_velocity_1e5_m_per_s": 6.14, "resistivity_times_mean_free_path_1e-16_ohm_m2": 12.3, "lowest_plasma_frequency_eV": 4.77, "highest_plasma_frequency_eV": 5.56, "resistivity_times_mean_free_path_along_best_axis_1e-16_ohm_m2": 10.7, "resistivity_times_mean_free_path_along_worst_axis_1e-16_ohm_m2": 13.3}, "ground_state": {"method": "r²SCAN", "program": "dft", "energy_above_hull_meV_per_atom": 66, "magnetic_order": "none"}, "notes_on_the_results": {"notes": ["The plasma frequency is 4.77 eV in the ab plane and 5.56 along c, with a root mean square of 5.05. On their own k-mesh, these sums have 0.31 states per eV and atom at the Fermi level.", "The resistivity times λ is 13.3 × 10⁻¹⁶ Ω m² in the ab plane and 10.7 along c, with a harmonic mean of 12.3."]}, "run_times": {"this_property": ["r²SCAN single point with band energies, 3 runs (5 atoms, 784 k-points): from 9 s (bands at 144 k-points) to 13 s (bands at 320 k-points) on 4 vCPUs (AMD EPYC), summing to 31 s.", "BoltzTraP2, band interpolation and Boltzmann transport, 2 runs (5 atoms, 3 bands): 7 s (144 irreducible k-points) and 10 s (362 irreducible k-points) on 4 vCPUs (AMD EPYC).", "Together these used 3.2 vCPU-minutes."]}}